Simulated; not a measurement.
{"formula": "Ni3Ir2Cu", "space_group": "Fddd", "property": "plasma frequency and Fermi velocity", "method": {"name": "r²SCAN", "program": "The DFT code and BoltzTraP2 26.3.1", "known_error": "In our tests on 28 metals, its plasma frequencies missed the measured ones by 13% in the median and were mostly too high, most of all in the magnets Fe and FeSn, at 1.7 and 2.6 times the measured."}, "notes": ["BoltzTraP2 interpolated the bands from 1758 irreducible k-points. The sums over the Fermi surface are at 300 K, without spin–orbit coupling. The plasma frequency is Drude's, unscreened. All electrons are taken to have one mean free path λ, which isn't calculated. Correlations that make electrons heavier are left out.", "These are the figures of the magnetic order that is given, and can change much with that order.", "The remaining notes are on the crystal's structure and ground state.", "r²SCAN can give a metal moments that are too large, or that the real one lacks, and can choose the wrong order."], "values": {"plasma_frequency_eV": 3.37, "rms_fermi_velocity_1e5_m_per_s": 2.33, "resistivity_times_mean_free_path_1e-16_ohm_m2": 11.5, "lowest_plasma_frequency_eV": 2.43, "highest_plasma_frequency_eV": 4.23, "resistivity_times_mean_free_path_along_best_axis_1e-16_ohm_m2": 7.96, "resistivity_times_mean_free_path_along_worst_axis_1e-16_ohm_m2": 18.7, "spin_polarisation_of_current_percent": 22}, "structure": {"origin_choice": 2, "cell": {"a": 5.138, "b": 7.356, "c": 15.329}, "sites": [["Ni", "8a", 0.125, 0.125, 0.125], ["Ni", "16g", 0.125, 0.125, 0.4573], ["Ir", "16g", 0.125, 0.125, 0.2898], ["Cu", "8b", 0.125, 0.125, 0.625]], "relaxed_in": "r²SCAN", "starting_structure": "a calculated one from the Alexandria database"}, "ground_state": {"method": "r²SCAN", "program": "dft", "energy_above_hull_meV_per_atom": 56, "magnetic_order": "ferromagnetic"}, "notes_on_the_results": {"notes": ["The plasma frequency is 4.23 eV along a, 3.22 along c and 2.43 along b, with a root mean square of 3.37.", "The resistivity times λ is 7.96 × 10⁻¹⁶ Ω m² along a, 12.3 along c and 18.7 along b, with a harmonic mean of 11.5.", "The mean plasma frequency is 2.63 eV for the majority spin and 2.11 eV for the minority spin, which add in squares. In these sums the two spins have 0.36 and 0.60 states per eV and atom, with root-mean-square velocities of 2.96 and 1.85 × 10⁵ m/s. With one relaxation time, the current's spin polarisation is 22%, in favour of the majority spin."]}, "run_times": {"this_property": ["r²SCAN single point with band energies, 12 runs (12 atoms, 720 k-points, spin-polarised): from 18 s (bands at 104 k-points) to 91 s (bands at 320 k-points) on 16 vCPUs, summing to 12 min.", "BoltzTraP2, band interpolation and Boltzmann transport, 4 runs (12 atoms): from 7 s (23 bands, 104 irreducible k-points) to 29 s (24 bands, 1,758 irreducible k-points) on 4 vCPUs (AMD EPYC), summing to 54 s.", "Together these used 3.1 vCPU-hours."]}}